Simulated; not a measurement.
{"material": "Ir(111) on KBr(001) (rock salt structure)", "family": "metal films on oxides and halides", "design": {"metal": "Ir(111)", "substrate": "KBr(001)"}, "interface": "Ir(111) on KBr(001) (rock salt structure)", "metal_structure": "fcc", "model": "A clean film on a clean face, at 0 K. It is strained to a common cell with at least six of its atoms to a layer, and never to a smaller one or a multiple of that, even where the two lattices match, so it usually meets the face at many different sites. The work of adhesion is the work to part them, or twice the metal's surface energy if that is less. The contact angle follows from it by the Young–Dupré equation.", "method": "r²SCAN+rVV10 with PAW at 450 eV, in the DFT code. The learned potential PET-MAD searched for the face's reconstruction and the film's placing, and DFT relaxed the lowest that it found, with the ceramic's lower half held and the film's outer layers rigid. There is no dipole correction. Each material's crystal and surface energy, and an insulator's band edges, were calculated once beforehand, and aren't among this design's timed runs.", "check_against_measurements": {"summary": "The work of adhesion was compared with published wetting, mostly read at second hand (Harding 1970, Ogino 1973, Li 1992, Gladkikh 2015, and others). Nearly all is of liquid drops, whose works were divided by 0.78, the median ratio of the liquids' measured tensions to the calculated surface energies. On 46 pairs, changes were 0.73 J/m² off, against 0.84 for predicting none, but changes of substrate alone were no better than predicting none, and Fe, Co and Ni on silica came out about 1 J/m² too low. So the least change is supported only for a change of metal. A single contact angle, fitted to all pairs, does better, at 0.60. Pairs that reacted in the laboratory were left out, though some are allowed here, such as Ti on MgO. The angle was not scored, and the height and the barrier are unchecked. Three pairs that were found later, on Y₂O₃ and BaTiO₃, were missed by 0.4 to 0.6 J/m², and leave those figures nearly as they are. Only 16 of the listed crystals were compared, so the rest are unchecked, as are films of Sb, Bi and compounds.", "properties": {"work of adhesion": {"bar": "missed, with an error in a change of 0.73 J/m² where at most 0.45 was allowed, and 73% of signs right where 80% were needed", "least_change_taken_as_resolved": "0.8 J/m²"}}, "failed": {"a work of adhesion's change between two substrates": "an error in a change of 0.68 J/m², against a bar of 0.45 and 0.60 for predicting no change"}}, "work_of_adhesion_J_per_m2": 0.52, "work_to_part_J_per_m2": 0.52, "work_to_part_before_sides_relax_J_per_m2": 0.56, "work_to_part_by_PET_MAD_J_per_m2": 0.28, "given_back_as_sides_relax_J_per_m2": {"film": 0.02, "ceramic": 0.03}, "contact_angle_degrees": 145, "metal_surface_energy_J_per_m2": 2.91, "ceramic_surface_energy_mean_of_both_faces_J_per_m2": 0.19, "first_layer_above_highest_ceramic_atom_angstrom": 2.82, "first_layer_to_nearest_ceramic_atom": {"Ir–Br": {"least_angstrom": 2.74, "mean_angstrom": 3.74, "film_atoms": 10, "film_atoms_near_the_least": 1, "near_means_within_angstrom": 0.35}, "Ir–K": {"least_angstrom": 3.29, "mean_angstrom": 3.83, "film_atoms": 10, "film_atoms_near_the_least": 3, "near_means_within_angstrom": 0.35}}, "in_the_top_angstrom_of_a_cell_of_the_bare_face": "1 Br and 1 K", "area_angstrom2": 64.1, "film_principal_strains": [0.0229, -0.0158], "angle_as_laid_between_film_shortest_in_plane_bond_and_face_shortest_repeat_degrees": 0.0, "k_mesh": [6, 2, 1], "electron_barrier_with_HSE06_edges_eV": 2.93, "ceramic_HSE06_gap_on_its_mesh_eV": 5.69, "barrier_range_over_the_middle_atoms_eV": 0.45, "barrier_definition": "The bulk's HSE06 conduction edge, lined up on the electrostatic potential at the slab's middle atoms, less the slab's r²SCAN+rVV10 Fermi level. The range is the span of those atoms' line-ups. That span is between single sites of a thin, relaxed slab, and isn't the mean's error. In 173 test designs the innermost atoms alone moved the mean by at most about 0.25 eV.", "bulk_HSE06_and_r2SCAN_edges_seconds_on_16_CPUs": 6, "crystals": ["KBr is indexed in Fm-3m, with a = 6.537 Å, as DFT relaxed it. It started from the Crystallography Open Database's entry 9008650, which PET-MAD relaxed first."], "structure_relaxed_by_PET_MAD": {"cell_angstrom": [[4.622, 0.0, 0.0], [0.0, 13.866, 0.0], [0.0, 0.0, 27.457]], "elements": ["Br", "Br", "Br", "K", "K", "K", "Br", "Br", "Br", "K", "K", "K", "Br", "Br", "Br", "K", "K", "K", "Ir", "Ir", "Ir", "Ir", "Ir", "Ir", "Ir", "Ir", "Ir", "Ir", "Ir", "Ir", "Ir", "Ir", "Ir", "Ir", "Ir", "Ir", "Ir", "Ir", "Ir", "Ir", "Ir", "Ir", "Ir", "Ir", "Ir", "Ir", "Ir", "Ir", "Ir", "Ir", "Ir", "Ir", "Ir", "Ir", "Ir", "Ir", "Ir", "Ir"], "positions_angstrom": [[2.312, 2.307, 5.5], [2.312, 6.929, 5.5], [2.312, 11.551, 5.5], [0.002, 13.861, 5.517], [0.002, 4.617, 5.517], [0.002, 9.239, 5.517], [0.0, 0.0, 8.8], [0.0, 4.622, 8.8], [0.0, 9.244, 8.8], [2.311, 2.311, 8.8], [2.311, 6.933, 8.8], [2.311, 11.555, 8.8], [2.277, 2.308, 12.464], [2.3, 6.974, 12.018], [2.302, 11.496, 12.03], [-0.011, -0.12, 12.186], [-0.011, 4.722, 12.183], [-0.014, 9.232, 12.134], [6.804, 5.122, 15.392], [4.49, 3.745, 15.422], [6.806, 7.895, 15.365], [4.495, 6.506, 15.408], [6.806, 10.664, 15.363], [4.487, 9.28, 15.419], [6.804, 13.435, 15.393], [4.495, 12.053, 15.409], [6.812, 16.211, 15.288], [4.49, 14.816, 15.42], [3.747, 5.123, 17.588], [6.063, 3.725, 17.56], [3.742, 7.892, 17.582], [6.054, 6.511, 17.577], [3.741, 10.672, 17.582], [6.07, 9.284, 17.55], [3.747, 13.442, 17.587], [6.054, 12.054, 17.577], [3.736, 16.216, 17.573], [6.063, 14.84, 17.562], [5.303, 5.123, 19.744], [2.992, 3.737, 19.744], [5.303, 7.896, 19.744], [2.992, 6.51, 19.744], [5.303, 10.67, 19.744], [2.992, 9.283, 19.744], [5.303, 13.443, 19.744], [2.992, 12.056, 19.744], [5.303, 16.216, 19.744], [2.992, 14.83, 19.744], [6.844, 5.123, 21.958], [4.533, 3.737, 21.958], [6.844, 7.896, 21.958], [4.533, 6.51, 21.958], [6.844, 10.67, 21.958], [4.533, 9.283, 21.958], [6.844, 13.443, 21.958], [4.533, 12.056, 21.958], [6.844, 16.216, 21.958], [4.533, 14.83, 21.958]]}, "structure_relaxed_by_DFT": {"cell_angstrom": [[4.622, 0.0, 0.0], [0.0, 13.866, 0.0], [0.0, 0.0, 27.457]], "elements": ["Br", "Br", "Br", "K", "K", "K", "Br", "Br", "Br", "K", "K", "K", "Br", "Br", "Br", "K", "K", "K", "Ir", "Ir", "Ir", "Ir", "Ir", "Ir", "Ir", "Ir", "Ir", "Ir", "Ir", "Ir", "Ir", "Ir", "Ir", "Ir", "Ir", "Ir", "Ir", "Ir", "Ir", "Ir", "Ir", "Ir", "Ir", "Ir", "Ir", "Ir", "Ir", "Ir", "Ir", "Ir", "Ir", "Ir", "Ir", "Ir", "Ir", "Ir", "Ir", "Ir"], "positions_angstrom": [[2.312, 2.307, 5.5], [2.312, 6.929, 5.5], [2.312, 11.551, 5.5], [0.002, 13.861, 5.517], [0.002, 4.617, 5.517], [0.002, 9.239, 5.517], [0.0, 0.0, 8.8], [0.0, 4.622, 8.8], [0.0, 9.244, 8.8], [2.311, 2.311, 8.8], [2.311, 6.933, 8.8], [2.311, 11.555, 8.8], [2.234, 2.321, 12.512], [2.255, 6.978, 12.063], [2.254, 11.504, 12.084], [-0.058, -0.096, 12.118], [-0.058, 4.725, 12.113], [-0.051, 9.238, 12.064], [6.824, 5.132, 15.345], [4.503, 3.757, 15.358], [6.819, 7.892, 15.321], [4.504, 6.511, 15.35], [6.819, 10.67, 15.316], [4.504, 9.28, 15.357], [6.824, 13.431, 15.347], [4.504, 12.052, 15.351], [6.819, 16.214, 15.251], [4.503, 14.806, 15.359], [3.757, 5.12, 17.518], [6.075, 3.723, 17.496], [3.754, 7.893, 17.515], [6.071, 6.511, 17.52], [3.754, 10.67, 17.515], [6.075, 9.282, 17.499], [3.757, 13.442, 17.518], [6.071, 12.051, 17.519], [3.753, 16.214, 17.5], [6.074, 14.84, 17.497], [5.313, 5.121, 19.683], [3.002, 3.735, 19.683], [5.313, 7.894, 19.683], [3.002, 6.508, 19.683], [5.313, 10.668, 19.683], [3.002, 9.281, 19.683], [5.313, 13.441, 19.683], [3.002, 12.054, 19.683], [5.313, 16.214, 19.683], [3.002, 14.828, 19.683], [6.854, 5.121, 21.897], [4.542, 3.735, 21.897], [6.854, 7.894, 21.897], [4.542, 6.508, 21.897], [6.854, 10.668, 21.897], [4.542, 9.281, 21.897], [6.854, 13.441, 21.897], [4.542, 12.054, 21.897], [6.854, 16.214, 21.897], [4.542, 14.828, 21.897]]}, "notes_on_the_results": {"warnings": ["The ceramic's top, from which the height is taken, is at its highest Br, and 0.43 Å above the bare face's. Of the atoms in its outer 1 Å, 1 of 3 Br has risen by 0.45 Å. The rest have kept their heights within 0.1 Å.", "The ceramic itself would cleave for less than the work of adhesion, at 0.37 J/m²."]}, "run_times": ["search of a film's placings with PET-MAD (58 atoms): 34 s on 16 vCPUs (AMD EPYC).", "r²SCAN+rVV10 relaxation of a slab, 5 runs (18 to 58 atoms): 20 to 162 s each on 16 vCPUs (AMD EPYC, Intel Xeon).", "r²SCAN+rVV10 levels of a slab (58 atoms): 36 s on 16 vCPUs (AMD EPYC)."]}